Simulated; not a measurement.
{"formula": "BaGe2", "space_group": "I4_1/amd", "property": "relaxed structure and ground state", "method": {"name": "r²SCAN+D4", "program": "dft", "in_general": "The crystal is relaxed with density functional theory in a plane-wave PAW code, using r²SCAN+D4, with spin. That is r²SCAN, a meta-GGA functional, with the D4 correction for dispersion forces. DFT starts from a learned potential's guess (PET-MAD or PET-OMat) where that lies near the starting structure, and from the starting structure too where the guess goes far. A few collinear magnetic orders are tried wherever a moment survives, and the relaxation keeps the starting symmetry unless such an order lowers it. All this is at 0 K, for perfectly ordered crystals, without zero-point energy, spin–orbit coupling or a Hubbard U. D4 adds an attraction between pairs of atoms, whose strength goes by their elements, their numbers of neighbours and their estimated charges, and a term for triples. For many elements the pairs' strength can change abruptly with the number of neighbours, which put steps of up to 40 meV per atom in the energies of their measured crystals as we scaled the cells. Such steps turned up with Be, Na, Mg, K, Ca, Cr, Mn, Fe, Co, Ni, Rb, Sr, Tc, Ru, Pd, In, Sn, Cs, Ba, Eu, Re, Os, Tl and Pb, though seldom with some of them. Smaller ones, of up to about 7 meV per atom, also turned up with some of the other elements, most often Mo and W."}, "notes": ["The dispersion term of r²SCAN+D4 can change abruptly with an atom's number of neighbours. As we scaled measured crystals' cells, this put steps of up to 10 meV per atom in the energies of some with Ba. We didn't check this crystal or its elements' references for such a step. One could make its cell and energy wrong."], "structure": {"origin_choice": 2, "cell": {"a": 4.773, "c": 14.679}, "sites": [["Ba", "4a", 0, 0.75, 0.125], ["Ge", "8e", 0, 0.25, 0.2919]], "relaxed_in": "r²SCAN+D4", "starting_structure": "a measured one from the Crystallography Open Database", "before_relaxation": {"space_group": "I4_1/amd", "origin_choice": 2, "cell": {"a": 4.769, "c": 14.737}, "sites": [["Ba", "4a", 0, 0.75, 0.125], ["Ge", "8e", 0, 0.25, 0.2918]]}}, "values": {"volume_Å3_per_atom": 27.87, "density_g_per_cm3": 5.61, "formation_energy_eV_per_atom": -0.58, "band_gap_eV": 0.0, "magnetic_order": "none"}, "measured": ["Measured at an unlisted temperature: a = 4.769 Å and c = 14.737 Å (Zeitschrift für Naturforschung B 35, 397, 1980; COD 7221343). That crystal was made under high pressure. The relaxed volume is 0.2% smaller. In the measured cell, the relaxed fractional coordinates put every atom within 0.01 Å of its measured place."], "notes_on_the_results": {"notes": ["Relaxed BaGe₂: space group I4_1/amd, 6 atoms in the primitive cell, 27.87 Å³ per atom, 5.61 g/cm³", "Neighbours: Ba has 12 Ge (4 at 3.42 and 8 at 3.59 Å). Ge has 3 Ge (1 at 2.44 and 2 at 2.68 Å) and 6 Ba (2 at 3.42 and 4 at 3.59 Å).", "Formation energy: −0.580 eV per atom, from bcc Ba (space group Im-3m) and Ge (space group Fd-3m).", "Magnetism: no moments survive from a start with parallel spins.", "Band gap (r²SCAN+D4): none, so it is a metal. The density of states at the Fermi level, averaged over about 0.1 eV, is 0.36 per eV per atom."]}, "run_times": {"this_calculation": ["r²SCAN+D4 single point, 4 runs (6 atoms): from 5 s (243 k-points, light settings) to 11 s (512 k-points) on 4 vCPUs (AMD EPYC), summing to 29 s.", "r²SCAN+D4 relaxation (6 atoms, 243 k-points, 5 steps): 13 s on 4 vCPUs (AMD EPYC).", "r²SCAN+D4 single point with band energies (6 atoms, 256 k-points, bands at 128 k-points): 13 s on 4 vCPUs (AMD EPYC).", "Together these used 3.7 vCPU-minutes."]}}